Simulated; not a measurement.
{"formula": "Mg2CdZnS4", "space_group": "I-42m", "property": "point defect", "of": {"defect": "Li on Zn's site"}, "method": {"name": "DD-RSH-CAM supercell at one k-point, with the atoms held where r²SCAN left them after a search in PBEsol, and corrected for its size", "program": "VASP 6.6.1, with our DFT code for the band gap and the permittivities, and pydefect 0.10.1 for the correction", "known_error": "Four deep acceptors' levels were 0.4 to 1.2 eV deeper than measured."}, "notes": ["Charges from +1 to −1 were calculated, in a supercell of 48 atoms whose images lie 10.6 Å apart. There, at one mean-value k-point, away from Γ, VASP relaxed ten defect structures with PBEsol, and then, with r²SCAN, the best at each charge that the defect held. A relaxation stops, often at its first step in the second functional, once it is predicted to gain under 4 meV more in the first or 8 meV in the second, and that gain is counted. One that runs out of steps may have up to 50 meV left. The size correction (after Kumagai and Oba) uses a static permittivity of 7.4 to 7.5 by axis.", "This Li has no valence electron left to give once the defect's charge is −1, so at +1 the further holes are on the host's atoms. Only the nearest neighbours are listed, so longer bonds may be left out.", "The remaining notes are on the crystal's structure and ground state.", "The gap in r²SCAN is typically 20 to 30% too narrow, by our tests."], "caution": "Some of these results are doubtful; see the notes after them.", "structure": {"cell": {"a": 5.669, "c": 11.184}, "sites": [["Mg", "4d", 0, 0.5, 0.25], ["Cd", "2a", 0, 0, 0], ["Zn", "2b", 0, 0, 0.5], ["S", "8i", 0.2348, 0.2348, 0.3748]], "relaxed_in": "r²SCAN", "starting_structure": "a calculated one from the Alexandria database"}, "values": {"host_band_gap_eV": 4.31, "stable_charges": [1, -1], "transition_levels": [{"charges": "+1/-1", "above_valence_band_eV": 1.26, "below_conduction_band_eV": 3.04}]}, "ground_state": {"method": "r²SCAN", "program": "our DFT code", "energy_above_hull_meV_per_atom": 22, "magnetic_order": "none"}, "notes_on_the_results": {"notes": ["VASP then ran DD-RSH-CAM on three of the defect's structures and on the perfect cell, with the atoms held. Those are the states that were stable in r²SCAN or might become so, and the hybrid hasn't tested any other charge. The valence-band top is the perfect cell's highest level, moved by r²SCAN's step from its k-point to the true top, and the gap of 4.3 eV is DD-RSH-CAM's by our DFT code. DD-RSH-CAM's share of exact exchange falls from 100% at short range to 22% at long range, which is the inverse of the crystal's electronic permittivity, and is half way between at 0.4 Å.", "As the Fermi level rises through the gap, the defect's charge goes from +1 to −1. (+1/−1) lies 1.26 eV above the valence-band top and 3.04 eV below the conduction-band bottom. It takes more than one electron at once (negative U), and there the charge 0 lies 0.37 eV higher.", "Counting from the valence-band top, the study from r²SCAN's energies, in HSE06's gap of 3.5 eV, has (+1/0) unsettled at 0.49 eV; (0/−1) at 0.82 eV. That puts (0/−1) 2.64 eV below HSE06's conduction-band bottom. That study's energy at a charge of 0 isn't plain r²SCAN's, whose self-interaction tends to spread a carrier. The trapped hole's energy is taken from its orbital, as calculated in the same structure without that carrier.", "At a charge of −1, it has 4 S at 2.41 Å, where Zn had 4 S at 2.35 Å. At a charge of +1, it has 4 S at 2.29 to 2.42 Å, where Zn had 4 S at 2.35 Å, and lies 0.4 Å off the site, and 2 S atoms have moved 0.9 Å off their sites, and two S have formed a bond of 2.12 Å.", "With self-interaction taken out, the study in r²SCAN traps a hole 0.82 eV from the valence-band top, at a charge of 0. Methods can differ by half an eV or more on such a carrier, even on one structure."]}, "run_times": {"this_property": ["Our DFT code, r²SCAN DFPT permittivity and Born charges with their ground state (8 atoms, 75 k-points, further k-points of its own for the field's response): 24 s on 4 vCPUs (AMD EPYC).", "Our DFT code, RPA@r²SCAN dielectric matrix at one q-point with its ground state (8 atoms, 4 k-points, 750 empty bands, 150 eV screening cutoff): 9 s on 16 vCPUs (AMD EPYC).", "Our DFT code, DD-RSH-CAM single point (8 atoms, 75 k-points): 41 s on 16 vCPUs (Intel Xeon Platinum 8259CL).", "Our DFT code, r²SCAN single point (8 atoms, 75 k-points): 8 s on 4 vCPUs (AMD EPYC).", "Our DFT code, HSE06 single point (8 atoms, 75 k-points): 28 s on 16 vCPUs (AMD EPYC).", "Our DFT code, r²SCAN single point with band energies (8 atoms, 5×5×5 k-mesh, bands at 4 k-points): 10 s on 4 vCPUs (AMD EPYC).", "Our DFT code, r²SCAN DFPT Γ-point phonons, permittivity and Born charges with their ground state (8 atoms, 75 k-points, further k-points of its own for the field's response): 15 s on 16 vCPUs (AMD EPYC).", "pydefect, finite-size charge corrections, 15 runs: 2 to 3 s each on 4 vCPUs, summing to 38 s.", "Its runs, timed or not, include those on the perfect crystal, and the semilocal search for the defect's structures."]}}